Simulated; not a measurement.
{"material": "amorphous SiO₂/largely crystalline HfO₂ with an oxide layer of 50% Sm and 50% Te", "family": "dipole layers between amorphous silica and largely crystalline hafnia", "design": {"dopant": "Sm", "codopant": "Te", "share": 50}, "added_cations_1e14_per_cm2": {"Sm": 3.63, "Te": 3.63}, "method": "Learned potentials made this structure. NEP89 quenched the two films, and PET-MAD relaxed them, and then, with every mass set to 25 u, melted the middle of the stack at 5000 K, held it at 3200 K for 4.5 ps, cooled it to 1400 K in 9 ps and then to 100 K, and relaxed it. r²SCAN in our DFT code at 500 eV (PAW, Γ point, dipole correction) then relaxed it for up to 12 steps, towards 0.12 eV/Å. Atoms tagged 0 stayed where the potentials put them, and those tagged 2 moved as one body. The undoped stacks' and crystalline oxides' values were calculated beforehand in our DFT code, with the same PAW files. A threshold shift is the vacuum step of a blank, which is the same stack with a layer of HfO₂, less this stack's. The learned potential is poor for open 4f shells, so it melted Y in place of Sm, and only the DFT relaxation tells the two apart. There Sm is trivalent, with its 4f electrons held in the core, so their levels are left out of the gap.", "check_against_measurements": "This method missed its check: for six elements, differences between mean shifts were 0.32 V off, where 0.25 was allowed and predicting no change gives 0.44. That supports a large change's direction, and not its size. The other quantities are unchecked. No measured shift was compared for Sm. No measured shift was compared for Te.", "limits": "There is no silicon channel, gate metal or fixed charge, and the layer was put at the interface by hand. The potentials have no explicit long-range electrostatics. PET-MAD's energies favour large dipoles more than r²SCAN's do, so it probably exaggerates differences between layers. The slab's free faces can set its gap. The melt's height is fixed by an assumed volume for each oxide, which the added thickness mostly repeats.", "note": "This is one small glass. Its step scatters from glass to glass by 0.6 to 1.2 V, depending on the layer, so only the mean of many is a prediction. A state's shares are as our DFT code divides it among the atoms, and another division would give other shares.", "caution": "Some of these results are doubtful; see the notes after them.", "zero_of_the_shifts": "The blank only adds HfO₂ to HfO₂, which should shift nothing, yet its vacuum step lies 0.26 ± 0.05 V from that of the stack with no layer, for an unknown cause. So the zero of these shifts is unsure by about that much, and those from the blank were mostly more negative than the measured ones.", "threshold_shift_of_all_cells_V": {"mean": -0.492, "standard_error": 0.078, "cells": 128, "mean_from_the_stack_with_no_layer": -0.228}, "r2SCAN": {"vacuum_step_hafnia_less_silica_eV": 0.79, "slab_gap_eV": 3.372, "highest_filled_state_shares": {"O": 0.95, "Si": 0.0, "Hf": 0.04, "Te": 0.0, "Sm": 0.0}, "lowest_empty_state_shares": {"O": 0.63, "Si": 0.32, "Hf": 0.0, "Te": 0.05, "Sm": 0.0}, "threshold_shift_V": -2.31, "largest_force_left_eV_per_angstrom": 0.126, "dopants": {"Sm": {"effective_coordination_number": 6.0, "oxygen_bond_angstrom": 2.365, "share_of_its_oxygens_on_Si": 0.23, "share_of_its_oxygens_on_Hf": 0.82}, "Te": {"effective_coordination_number": 3.1, "oxygen_bond_angstrom": 1.905, "share_of_its_oxygens_on_Si": 0.31, "share_of_its_oxygens_on_Hf": 0.62}}, "Si_O_Si_bridges": 41, "oxygens_on_one_Si": 13, "O_O_bonds": 0}, "structure_from_the_learned_potentials": {"cell_angstrom": [10.5, 10.5, 30.0], "elements": "O Si O Si O O O Si O O Si Si O O Si Si O Si O Si O O O O O O Si O O Si Si O Si O O O O O O O O O Si O Si Si Si Si O O O O O O O O Si Si O O O O Si Si O O Si O O O O Si O O Hf O Hf O O O O O O O Hf Hf O Hf O O O O O O O O O O O Hf O Hf O O O Hf Hf O Hf O Hf O O O O Hf O O O O O Hf Hf Hf O Hf O Hf O O O O O Hf Hf O Hf Hf Hf O Hf O Hf O Te O O O Sm Te O Sm O O Te O O O O Te Sm O O O Sm O", "tags": "1001101011100111000101100011100111001000000110010111100010001011001111101211211111111112221221112222222121112221222121212221111122212112222111221111111111111111111111", "positions_angstrom": [[5.716, 1.125, 12.47], [8.084, 5.656, 6.694], [2.458, 1.23, 7.89], [0.969, 1.787, 11.83], [4.177, 6.296, 10.036], [4.621, 7.228, 5.599], [2.633, 3.257, 9.865], [8.967, 0.831, 7.278], [4.153, 5.211, 15.921], [5.916, 8.209, 10.65], [3.182, 3.58, 11.362], [7.81, 8.662, 6.895], [7.625, 8.585, 8.528], [8.42, 6.649, 10.784], [3.213, 6.532, 11.332], [6.209, 8.826, 9.288], [8.011, 5.58, 8.322], [2.859, 3.557, 5.861], [8.404, 7.239, 6.367], [8.295, 6.378, 12.401], [5.014, 1.647, 7.336], [9.758, 7.705, 18.693], [8.6, 4.795, 12.659], [6.356, 9.006, 6.263], [0.539, 3.223, 8.058], [4.599, 8.04, 8.062], [5.968, 2.333, 11.436], [9.275, 4.287, 10.157], [6.712, 6.668, 12.845], [5.016, 5.669, 6.013], [3.93, 6.607, 8.488], [9.155, 9.854, 13.619], [1.227, 7.398, 9.324], [4.77, 3.421, 11.611], [9.648, 1.973, 6.329], [4.716, 5.544, 7.591], [1.086, 1.08, 10.338], [10.43, 6.488, 9.046], [6.643, 5.344, 5.929], [5.637, 10.237, 8.852], [2.336, 6.854, 8.246], [2.965, 3.714, 7.472], [6.07, 1.26, 8.483], [7.499, 2.798, 11.58], [5.203, 0.877, 14.045], [10.417, 3.417, 6.54], [4.815, 8.59, 6.533], [10.04, 6.54, 17.558], [9.85, 0.458, 8.572], [10.109, 9.647, 11.147], [10.132, 2.686, 11.96], [0.875, 0.623, 12.913], [1.853, 7.236, 10.814], [3.967, 4.629, 5.266], [7.546, 1.38, 7.836], [0.984, 8.976, 9.138], [10.499, 9.762, 12.755], [3.644, 0.997, 6.748], [3.87, 9.921, 6.318], [9.304, 4.615, 6.309], [2.296, 2.588, 12.269], [1.226, 3.705, 5.557], [9.045, 5.78, 9.568], [8.878, 3.623, 11.585], [8.76, 9.914, 6.49], [3.258, 1.998, 5.501], [0.236, 10.283, 9.769], [2.422, 9.453, 16.873], [5.859, 2.028, 9.847], [6.371, 0.064, 14.915], [0.953, 8.722, 13.632], [2.073, 2.758, 8.424], [7.782, 9.881, 17.445], [3.144, 9.119, 22.912], [6.513, 1.411, 20.622], [1.229, 5.11, 20.797], [1.392, 8.005, 23.198], [1.442, 7.654, 21.012], [2.584, 10.097, 19.664], [5.012, 0.116, 20.379], [2.398, 1.942, 18.797], [3.614, 6.876, 18.76], [8.467, 2.055, 16.5], [1.373, 2.287, 21.063], [6.393, 9.024, 16.3], [3.254, 1.298, 20.552], [6.088, 5.292, 19.436], [10.143, 0.092, 24.301], [8.391, 4.19, 24.727], [4.89, 4.189, 24.734], [10.081, 2.91, 19.147], [8.394, 1.384, 24.676], [1.394, 9.444, 24.724], [4.804, 7.481, 21.072], [8.193, 0.189, 20.544], [5.115, 10.099, 17.33], [10.142, 9.119, 22.911], [8.391, 9.441, 24.727], [4.892, 6.632, 24.677], [3.144, 5.339, 24.303], [10.139, 1.342, 22.716], [3.144, 0.088, 24.303], [1.389, 6.633, 24.67], [10.315, 0.013, 19.163], [1.388, 1.385, 24.673], [9.916, 1.505, 20.555], [1.455, 3.798, 19.154], [8.482, 5.486, 20.42], [6.642, 0.09, 24.303], [3.145, 3.87, 22.912], [8.391, 2.754, 23.201], [6.759, 2.212, 18.858], [6.638, 3.87, 22.913], [3.144, 1.342, 22.721], [4.893, 9.44, 24.73], [8.484, 9.268, 19.179], [6.637, 6.593, 22.721], [6.551, 4.26, 17.079], [6.64, 9.121, 22.911], [8.298, 2.662, 21.088], [10.142, 6.592, 22.716], [8.391, 8.005, 23.2], [6.641, 5.338, 24.305], [10.219, 6.52, 20.543], [4.844, 2.545, 21.118], [4.603, 5.158, 18.084], [2.826, 5.075, 11.877], [2.974, 6.306, 20.635], [1.395, 4.191, 24.726], [3.144, 6.593, 22.719], [4.896, 1.383, 24.679], [8.56, 7.927, 21.062], [8.394, 6.63, 24.671], [1.48, 0.24, 18.011], [6.783, 6.762, 20.582], [10.143, 3.868, 22.911], [4.892, 8.002, 23.202], [1.394, 2.754, 23.199], [10.143, 5.339, 24.3], [4.354, 3.025, 17.367], [9.692, 8.311, 14.918], [8.625, 5.711, 17.222], [4.891, 2.752, 23.203], [6.641, 1.344, 22.719], [5.642, 8.267, 12.911], [2.061, 4.34, 17.266], [7.897, 7.757, 15.565], [3.89, 10.442, 13.937], [2.852, 8.877, 14.913], [9.904, 1.314, 15.556], [9.327, 7.165, 13.278], [6.21, 1.749, 16.805], [0.228, 5.52, 18.602], [3.392, 4.525, 19.655], [3.206, 3.563, 15.944], [0.201, 7.093, 16.214], [0.882, 1.759, 16.659], [3.919, 7.447, 12.478], [6.68, 8.277, 19.28], [7.054, 5.769, 15.992], [8.068, 3.978, 18.899], [5.924, 6.895, 17.021], [5.07, 2.255, 14.866], [10.195, 9.996, 16.127], [4.406, 8.952, 19.067], [5.067, 8.045, 14.729]]}, "structure_after_r2SCAN": {"cell_angstrom": [10.5, 10.5, 30.0], "elements": "O Si O Si O O O Si O O Si Si O O Si Si O Si O Si O O O O O O Si O O Si Si O Si O O O O O O O O O Si O Si Si Si Si O O O O O O O O Si Si O O O O Si Si O O Si O O O O Si O O Hf O Hf O O O O O O O Hf Hf O Hf O O O O O O O O O O O Hf O Hf O O O Hf Hf O Hf O Hf O O O O Hf O O O O O Hf Hf Hf O Hf O Hf O O O O O Hf Hf O Hf Hf Hf O Hf O Hf O Te O O O Sm Te O Sm O O Te O O O O Te Sm O O O Sm O", "tags": "1001101011100111000101100011100111001000000110010111100010001011001111101211211111111112221221112222222121112221222121212221111122212112222111221111111111111111111111", "positions_angstrom": [[5.665, 1.024, 12.359], [8.084, 5.656, 6.694], [2.458, 1.23, 7.89], [0.915, 1.742, 11.868], [4.143, 6.222, 10.017], [4.621, 7.228, 5.599], [2.632, 3.209, 9.868], [8.967, 0.831, 7.278], [3.253, 5.283, 15.948], [5.862, 8.182, 10.623], [3.166, 3.502, 11.386], [7.81, 8.662, 6.895], [7.625, 8.585, 8.528], [8.374, 6.638, 10.77], [3.162, 6.447, 11.304], [6.21, 8.829, 9.297], [8.011, 5.58, 8.322], [2.859, 3.557, 5.861], [8.404, 7.239, 6.367], [8.114, 6.342, 12.374], [5.014, 1.647, 7.336], [8.872, 7.638, 18.61], [8.505, 4.776, 12.628], [6.356, 9.006, 6.263], [0.539, 3.223, 8.058], [4.599, 8.04, 8.062], [5.953, 2.286, 11.417], [9.237, 4.275, 10.145], [6.516, 6.56, 12.727], [5.016, 5.669, 6.013], [3.93, 6.607, 8.488], [8.918, 9.856, 13.54], [1.22, 7.394, 9.32], [4.757, 3.372, 11.619], [9.648, 1.973, 6.329], [4.716, 5.544, 7.591], [1.053, 1.039, 10.376], [10.43, 6.488, 9.046], [6.643, 5.344, 5.929], [5.637, 10.237, 8.852], [2.336, 6.854, 8.246], [2.965, 3.714, 7.472], [6.07, 1.26, 8.483], [7.497, 2.717, 11.584], [4.958, 0.702, 13.847], [10.417, 3.417, 6.54], [4.815, 8.59, 6.533], [9.285, 6.48, 17.519], [9.85, 0.458, 8.572], [10.056, 9.613, 11.15], [10.133, 2.724, 11.951], [0.705, 0.611, 12.967], [1.8, 7.157, 10.802], [3.967, 4.629, 5.266], [7.546, 1.38, 7.836], [0.984, 8.976, 9.138], [10.329, 9.742, 12.797], [3.644, 0.997, 6.748], [3.87, 9.921, 6.318], [9.304, 4.615, 6.309], [2.283, 2.489, 12.271], [1.226, 3.705, 5.557], [9.037, 5.781, 9.579], [8.842, 3.606, 11.577], [8.76, 9.914, 6.49], [3.258, 1.998, 5.501], [0.204, 10.258, 9.794], [1.645, 9.42, 16.974], [5.86, 2.073, 9.809], [6.079, -0.051, 14.83], [0.693, 8.722, 13.759], [2.073, 2.758, 8.424], [6.853, 10.093, 17.576], [2.283, 9.079, 22.855], [5.655, 1.419, 20.544], [0.397, 5.058, 20.777], [0.531, 7.965, 23.14], [0.6, 7.607, 20.925], [1.678, 10.055, 19.66], [4.187, 0.154, 20.063], [1.598, 1.89, 18.743], [2.795, 6.757, 18.668], [7.808, 2.136, 16.459], [0.532, 2.26, 20.999], [5.966, 8.92, 16.263], [2.411, 1.229, 20.5], [5.274, 5.271, 19.363], [9.282, 0.052, 24.243], [7.53, 4.15, 24.669], [4.029, 4.149, 24.676], [9.314, 2.767, 19.072], [7.533, 1.344, 24.618], [0.534, 9.404, 24.667], [3.943, 7.432, 20.995], [7.322, 0.163, 20.546], [4.199, 9.709, 16.704], [9.281, 9.079, 22.854], [7.53, 9.401, 24.669], [4.031, 6.592, 24.619], [2.283, 5.299, 24.245], [9.278, 1.302, 22.658], [2.283, 0.048, 24.246], [0.528, 6.593, 24.612], [9.461, -0.069, 19.174], [0.527, 1.345, 24.615], [9.065, 1.438, 20.537], [0.623, 3.727, 19.165], [7.627, 5.485, 20.417], [5.782, 0.05, 24.245], [2.284, 3.83, 22.854], [7.53, 2.714, 23.143], [5.882, 2.273, 18.807], [5.777, 3.83, 22.856], [2.283, 1.302, 22.663], [4.032, 9.4, 24.672], [7.65, 9.239, 19.222], [5.776, 6.553, 22.663], [5.767, 4.239, 16.917], [5.779, 9.081, 22.853], [7.472, 2.635, 21.01], [9.281, 6.552, 22.659], [7.53, 7.965, 23.143], [5.78, 5.298, 24.247], [9.373, 6.47, 20.511], [3.987, 2.492, 21.073], [3.792, 5.061, 18.08], [2.781, 4.995, 11.866], [2.133, 6.27, 20.593], [0.534, 4.151, 24.669], [2.282, 6.553, 22.661], [4.035, 1.343, 24.621], [7.704, 7.925, 20.993], [7.533, 6.59, 24.613], [0.599, 0.214, 17.987], [5.912, 6.754, 20.513], [9.282, 3.828, 22.854], [4.031, 7.962, 23.144], [0.533, 2.714, 23.142], [9.282, 5.299, 24.242], [3.528, 2.979, 17.183], [9.31, 8.313, 14.944], [7.951, 5.599, 17.034], [4.03, 2.712, 23.146], [5.78, 1.304, 22.661], [5.491, 8.216, 12.908], [1.175, 4.263, 17.223], [7.49, 7.781, 15.499], [3.803, 10.097, 13.547], [2.692, 8.844, 15.076], [9.165, 1.308, 15.486], [9.063, 7.177, 13.3], [5.528, 1.671, 16.69], [-0.635, 5.432, 18.61], [2.576, 4.453, 19.617], [2.325, 3.634, 15.889], [-0.371, 7.035, 16.288], [0.187, 1.72, 16.515], [3.831, 7.406, 12.39], [5.844, 8.238, 19.172], [6.37, 5.704, 15.882], [7.346, 3.952, 18.821], [5.399, 6.882, 16.959], [4.537, 2.025, 14.63], [9.371, 10.032, 16.21], [3.474, 8.921, 18.779], [4.865, 7.815, 14.644]]}, "notes_on_the_results": {"known_limit": "Where our DFT code holds a lanthanide's 4f shell in the core, it uses pslibrary's PAW files with an added f projector. That projector was set by agreement with VASP, so a repeat in VASP isn't wholly independent. "}, "run_times": ["melt and quench of 2 cells with the learned potential PET-MAD, 64 runs (166 atoms): 2,149 to 7,914 s each on 4 vCPUs (AMD EPYC, Intel Xeon).", "r²SCAN relaxation in our DFT code, 128 runs (166 atoms): 129 to 959 s each on 16 vCPUs (AMD EPYC, Intel Xeon).", "HSE06 single point in our DFT code, 4 runs (166 atoms): 522 to 1,186 s each on 16 vCPUs (AMD EPYC, Intel Xeon)."]}